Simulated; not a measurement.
{"formula": "RhPdPtSn", "space_group": "F-43m", "property": "relaxed structure and formation energy", "method": {"name": "r²SCAN", "program": "our DFT code", "known_error": "On alloys and other crystals with few anions or none in our tests, it missed measured formation enthalpies by 0.05 eV per atom and volumes by 1.5% on average. Its competing phases and elements may have used any of our builds. Put on one zero, their energies agreed within 0.13 meV per atom in nine of ten, but about one magnetic run in fifty ended in another state."}, "notes": ["A learned potential took the relaxation's first steps, and DFT finished it. No distortion of lower symmetry was looked for, except any that an order of spins or orbitals brings, so the crystal may be unstable against one.", "The values with spin–orbit coupling rest on a further run, with no atom moved. All the others leave it out. In our tests on six compounds, our DFT code and VASP differed by 0.01 eV per atom on average in the coupling's effect on the formation energy.", "The hull is built from a list of measured and predicted phases of these elements, in the same method. Most of those were relaxed by a learned potential and then loosely by DFT, which in a few left the potential's cell as it was.", "In our tests the cohesive energies of 22 transition metals missed by 0.4 eV per atom on average, and a compound carries its elements' errors in proportion.", "The states at the Fermi level are averaged over about 0.1 eV.", "The formation energy is relative to fcc Rh, fcc Pd (ferromagnetic in r²SCAN, unlike the real metal; the moments lower that metal by about 10 meV per Pd atom), fcc Pt and grey Sn.", "Our list of phases has no other structure of this formula, so none was compared.", "r²SCAN puts grey tin, the reference for Sn, about 0.1 eV per atom too far below white tin, the metal (against the real difference in Mehl et al., arXiv:2010.07168). So a metal's formation energy can be about 0.1 eV too high for each Sn atom, as our fit to measured intermetallics also finds, with a wide scatter. That changes its energy above the hull only where elemental Sn is a competing phase."], "values": {"formation_energy_eV_per_atom": -0.318, "energy_above_hull_meV_per_atom": 91, "cohesive_energy_eV_per_atom": 4.94, "band_gap_eV": 0.0, "states_at_fermi_level_per_eV_per_atom": 0.36, "unenhanced_sommerfeld_coefficient_mJ_per_K2_per_mol_of_atoms": 0.85, "density_g_per_cm3": 13.67, "volume_Å3_per_atom": 15.89, "magnetic_order": "none", "formation_energy_with_spin_orbit_eV_per_atom": -0.3, "band_gap_with_spin_orbit_eV": 0.0, "states_at_fermi_level_with_spin_orbit_per_eV_per_atom": 0.37, "dimensions_of_bonding": 3, "is_polar": false, "nearest_neighbours_Å": {"Pd–Pt": 2.74, "Rh–Pd": 2.74, "Rh–Sn": 2.74}, "neighbours": {"Rh": "4 Pd at 2.74 Å, 4 Sn at 2.74 Å and 6 Pt at 3.17 Å", "Pd": "4 Pt at 2.74 Å, 4 Rh at 2.74 Å and 6 Sn at 3.17 Å", "Pt": "4 Pd at 2.74 Å, 4 Sn at 2.74 Å and 6 Rh at 3.17 Å", "Sn": "4 Rh at 2.74 Å, 4 Pt at 2.74 Å and 6 Pd at 3.17 Å"}, "lowest_mixture_of_other_formulas": [{"formula": "Pd2PtSn", "space_group": "P4/mmm", "share_of_atoms": 0.5, "formation_energy_eV_per_atom": -0.481, "structure_is_from": "Alexandria"}, {"formula": "Rh3Sn", "space_group": "I4/mmm", "share_of_atoms": 0.25, "formation_energy_eV_per_atom": -0.289, "structure_is_from": "our own calculations"}, {"formula": "Pt2RhSn", "space_group": "P4/mmm", "share_of_atoms": 0.25, "formation_energy_eV_per_atom": -0.384, "structure_is_from": "OQMD"}], "energy_above_that_mixture_meV_per_atom": 91}, "structure": {"cell": {"a": 6.335}, "sites": [["Rh", "4a", 0, 0, 0], ["Pd", "4c", 0.25, 0.25, 0.25], ["Pt", "4b", 0.5, 0.5, 0.5], ["Sn", "4d", 0.75, 0.75, 0.75]], "relaxed_in": "r²SCAN", "before_relaxation": {"source": "a calculated one from the Alexandria database", "space_group": "F-43m", "cell": {"a": 6.392}, "sites": [["Rh", "4a", 0, 0, 0], ["Pd", "4c", 0.25, 0.25, 0.25], ["Pt", "4b", 0.5, 0.5, 0.5], ["Sn", "4d", 0.75, 0.75, 0.75]]}}, "notes_on_the_results": {"notes": ["No lower state came from starting with parallel or opposed spins."]}, "run_times": {"relaxation_and_ground_state": ["The learned potential PET-MAD, first guess at the structure, which DFT may not use (4 atoms): 9 s on 4 vCPUs (AMD EPYC).", "Our DFT code, r²SCAN single point, 7 runs: from 7 s (4 atoms, 8×8×8 k-mesh, light settings) to 35 s (8 atoms, 256 k-points, spin-polarised, light settings) on 4 vCPUs (Intel Xeon), summing to 1.9 min.", "Our DFT code, r²SCAN relaxation, 2 runs (4 atoms): 12 s (9×9×9 k-mesh, 5 steps) and 29 s (15×15×15 k-mesh, 4 steps) on 4 vCPUs (Intel Xeon).", "Our DFT code, r²SCAN single point with band energies (4 atoms, 9×9×9 k-mesh, bands at 132 k-points): 20 s on 4 vCPUs (Intel Xeon).", "Our DFT code, r²SCAN single point with density of states (4 atoms, 13×13×13 k-mesh): 20 s on 4 vCPUs (Intel Xeon).", "Our DFT code, r²SCAN+SOC single point with density of states (4 atoms, 13×13×13 k-mesh): 15 s on 16 vCPUs (Intel Xeon).", "Together these used 18 vCPU-minutes."]}}